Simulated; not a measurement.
{"formula": "MgNiFeO(PO4)2", "space_group": "Pnma", "property": "band gap", "method": {"name": "HSE06, without phonons or spin–orbit coupling", "program": "dft", "known_error": "In our tests on 44 magnetic insulators of 3d metals, HSE06 missed the measured gap, mostly an edge of absorption, by 0.7 eV on average, and was usually too wide."}, "notes": ["Whether the gap is direct is judged in the zone of the magnetic cell, which is twice as large as the crystal's primitive cell and folds its bands.", "HSE06 can hold up moments and open a false gap in a compound that is really a metal, as many with one d electron or a mixed valence are.", "The remaining notes are on the crystal's structure and ground state.", "r²SCAN+U can choose the wrong magnetic order, or give one to a crystal that really has none."], "values": {"band_gap_eV": 1.25, "gap_type": "indirect, but nearly direct", "least_direct_gap_eV": 1.27, "sizes_of_the_largest_moments_within_atomic_spheres_μB": {"Fe": 3.9, "Ni": 1.25, "O": 0.12}}, "structure": {"cell": {"a": 13.94, "b": 6.208, "c": 7.129}, "sites": [["Mg", "4c", 0.2193, 0.25, 0.0857], ["Ni", "4a", 0, 0, 0], ["Fe", "4c", 0.1199, 0.25, 0.6438], ["P", "4c", 0.3082, 0.25, 0.6193], ["P", "4c", 0.426, 0.25, 0.1374], ["O", "4c", 0.0008, 0.25, 0.514], ["O", "4c", 0.0537, 0.25, 0.8741], ["O", "4c", 0.2337, 0.25, 0.458], ["O", "4c", 0.2463, 0.25, 0.8006], ["O", "4c", 0.4748, 0.25, 0.3304], ["O", "8d", 0.1337, 0.5381, 0.114], ["O", "8d", 0.1443, 0.5609, 0.6242]], "relaxed_in": "r²SCAN+U (U = 2.4 eV on Ni and 2.5 eV on Fe)", "starting_structure": "a calculated one from the Materials Project"}, "ground_state": {"method": "r²SCAN+U", "program": "dft", "energy_above_hull_meV_per_atom": 89, "band_gap_eV": 0.52, "magnetic_order": "antiferromagnetic"}, "run_times": {"this_property": ["HSE06 single point with band energies (112 atoms, 4 k-points, bands at 3 k-points, spin-polarised): 11 min on 32 vCPUs (Intel Xeon)."]}}